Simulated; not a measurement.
{"title": "A matched pair for the selective deposition of Mo: Mo(PhEt)₂, with no inhibitor, on Cl-terminated Si and on SiO₂", "precursor": "Mo(PhEt)₂ [bis(ethylbenzene)molybdenum]", "co-reactant": "H₂ [hydrogen]", "series": ["Selective deposition: Mo(PhEt)₂ [bis(ethylbenzene)molybdenum], with no inhibitor, on two surfaces. The first is each member in turn, and the second is amorphous SiO₂ with 4.1 OH per nm²", "Selective deposition: each precursor, with no inhibitor, on two surfaces. The first is Si(100)-(2×1), with one Cl on each dimer atom, and the second is amorphous SiO₂ with 4.1 OH per nm²"], "method": "Plane-wave PAW DFT, on periodic slabs. Learned potentials quenched any glass and proposed the poses and paths, and r²SCAN+rVV10 refined the lowest, so it gives the structures, bond lengths and charges. The other functionals' energies are single points on those structures, with hybrids only where the slab has a gap. A lower pose or path may exist, and only a few sorts of first reaction were searched.", "known_errors": "Such calculations failed our test of whether they predict a measured selectivity. A kinetic rule, which we fixed beforehand, turned their energies into a call of growth on one surface, on the other, or with no selectivity. It was right for 22 of 50 published cases (44%), where always saying “no selectivity” is right for 25. Of the 25 selective cases it got 6 and had 3 backwards, and it called 9 of the other 25 selective. Where all the functionals agreed it was right for 19 of 38. On 24 further cases it got 11, as does that same guess. This tests the slabs, the energies and that rule together, and says nothing of any one energy's accuracy. The simpler comparisons of rates that are given here weren't tested themselves, and neither they nor the methods' agreement should be read as a forecast of whether or where a film grows. Each surface is one small, ideal patch, which is taken to stay as it is. A rate is that of the most reactive site that was found, however scarce, so a face with few such sites can seem as reactive as one with many. Steps, grain boundaries, dirt, later reactions, the precursor's decomposition in the gas and the growth of nuclei are left out, so a ratio of first steps' rates isn't a film's selectivity. This method's transition states missed our check against measurements: r²SCAN+rVV10 put 18 of 19, mostly of small molecules on silicon and metals, lower against the gas than experiments do, and was off by 0.38 eV on average (76% of their mean size, or 3.7 decades in a rate at 250 °C), and rev-vdW-DF2 by 0.30 eV (59%). A second check judged r²SCAN+rVV10's mean errors by pass marks that we fixed beforehand. Its measurements are mostly of small molecules, and its desorptions mostly of weakly bound ones, near 200 K. The 55 free-energy barriers to desorption from metals were 22% off, mostly too high, which passes, but is no better than guessing one value for all (rev-vdW-DF2 was 30% off, mostly too low, and misses). Without Au and Ag r²SCAN+rVV10's error is 32%, which would miss. The 31 on bare oxides and graphite were 18% off, which passes (rev-vdW-DF2 was 29% off, and misses). The 20 prefactors of desorption were 1.5 decades off, mostly too high, which only just passes, but is no better than guessing one value for all. The 16 free-energy barriers to a first reaction on metals were 26% off, mostly too low, which misses (rev-vdW-DF2 was 26% off, mostly too low, and misses). The 14 free-energy barriers to a layer's decomposition on metals were 51% off, mostly too high, which misses, and is no better than guessing one value for all (rev-vdW-DF2 was 50% off, and misses). The worst was four times too high, in a perfect layer that left its fragments no free site, and 3 more layers gave no value. The 10 chances that a precursor reacts at a collision were 4.2 decades off, too high in 8, which misses, and is no better than guessing one value for all (rev-vdW-DF2 was 4.0 decades off, too high in 8, and misses). About half of those references are our estimates from the dose that saturates a face, whereas the calculation is for its best site. The 12 chances that H₂ or CH₄ reacts at a collision with a metal were 1.6 decades off, too high in 12, which passes (rev-vdW-DF2 was 1.0 decades off, too high in 10, and passes). The 43 full layers' densities were 27% off, which misses. On metals the outcome was right for 42 of 43 molecules that react on heating, and 18 of 27 that leave whole, which misses. Another 5 of its slowest cases hadn't ended. No rate was checked for a precursor of Mo, Ru or Hf, on a native oxide, or for any precursor on a layer. The SiO₂ slab isn't in its lowest form. The values here count from the slab as it was prepared, unless they say otherwise.", "definitions": "Energies are electronic ones, in eV, with no zero-point term. A binding energy, a top and a reaction energy count from the surface and the molecule apart, and are negative where they lie lower. A reaction's top is its highest saddle, or what stands in for one, and its products may lie higher still. Its barrier is that top above the whole molecule's bound state, as it's given. No barrier was searched between that state and the gas or a path's start, so the desorption barrier is taken as the binding's size. A reaction's values are those of the site where its path was followed, and its product may lie lower at another. A table of the fastest reaction's rates takes each method's own fastest at each temperature. A star marks what is bound to the surface, and ·H a molecule or ligand that has taken up a hydrogen.", "rates": {"about": "Rates are by transition-state theory, from each named method's energies on r²SCAN+rVV10's structures, with a value for each temperature. The spread is the range of the methods' logarithms. rev-vdW-DF2 and optB88-vdW are close kin, so their agreement shows little. Gases are ideal, with their translation, rigid rotation, symmetry number and spin. Calculated vibrations are r²SCAN+rVV10's harmonic ones, of the whole molecule and of the surface's light atoms that it engages. A small imaginary one counts as real, and any under 50 cm⁻¹ is raised to that. Estimated vibrations come from a rule of ours, which turns a gas's rigid motions into soft vibrations and is fitted to calculated ones, so their prefactors are only typical ones. On 919 calculated states, most of them outside that fit, it misses the free energy's thermal part by 12% on average (about 13-fold in a rate at 280 °C), and by far more with bulky ligands, so it's shifted to match a like calculated state where there is one. Where H₂ meets a precursor's fragment, the estimate for a top or an added product is instead the median of the like calculated ones, which misses those by 7% on average. Every site is taken to cover 0.2 nm², to match the calculated one, to ignore its neighbours and to trap each molecule that strikes it while it's empty. Desorption follows from that by detailed balance. “At once” marks a constant over kT/h, about 10¹³ s⁻¹, where this theory fails and no spread is given. A reaction's rate is how fast an unreacted site is converted for good, if that were its only reaction. A product can fall back until its by-product leaves, or until a further step uses it up, which is assumed to take a second. Only the time that a site spends unreacted is counted, so a rate can exceed that step's. The rate includes the wait for a molecule, so it can't exceed the collisions, and methods that all reach that limit may still differ on the barrier. Tunnelling, other conformers and a weakly bound molecule's free gliding are left out, so the spread isn't the whole error. These are single steps on an ideal face, and not rates of growth.", "celsius": [150, 250, 350], "pressures_Pa": {"precursor": 10, "co-reactant": 100}}, "surfaces": {"Cl-terminated Si": {"is": "Si(100)-(2×1), with one Cl on each dimer atom", "slab's_band_edges_from_the_vacuum_eV": {"r²SCAN+rVV10": {"highest_filled": -6.22, "lowest_empty": -4.71}, "HSE06-D3(BJ)": {"highest_filled": -6.55, "lowest_empty": -4.6}}}, "SiO₂": {"is": "amorphous SiO₂ with 4.1 OH per nm²", "note": "This is one patch of 1.5 nm² of one glass, whose sites differ from each other and from other patches'. It has strained small rings, and hollows about 5 Å deep.", "slab's_band_edges_from_the_vacuum_eV": {"r²SCAN+rVV10": {"highest_filled": -8.15, "lowest_empty": -1.93}, "HSE06-D3(BJ)": {"highest_filled": -9.09, "lowest_empty": -1.75}}}}, "precursor_on_the_clean_surfaces": {"Cl-terminated Si": {"cell": "1.18 nm², 80 atoms before the gas, 2×2 k-points and 510 eV", "whole_molecule": {"held_by": "no bond or hydrogen bond, going by distances", "shortest_distances_Å": {"its H to the face's Cl": 2.81}, "binding_energy_eV": {"r²SCAN+rVV10": -1.15, "rev-vdW-DF2": -1.07, "optB88-vdW": -1.35, "HSE06-D3(BJ)": -1.07, "spread": "0.28 eV (24%)"}, "vibrations": "calculated", "desorption": {"log10_rate_constant_per_second": {"r²SCAN+rVV10": [8.4, 9.9], "rev-vdW-DF2": [7.0, 9.2, 10.6], "optB88-vdW": [3.7, 6.4, 8.3], "HSE06-D3(BJ)": [7.0, 9.1, 10.6]}}}, "fastest_reaction_by_r²SCAN+rVV10_at_250_C": {"equation": "Mo(PhEt)₂ → Mo(PhEt)* + PhEt", "doubts": ["Some of these results are doubtful; see the notes after them."], "sort": "loss of its PhEt to the gas", "lengths_at_its_top_Å": {"Mo–C, parting": 2.37, "Mo–Cl, forming": 2.64}, "barrier_eV": {"r²SCAN+rVV10": 2.25, "rev-vdW-DF2": 2.2, "optB88-vdW": 2.07, "HSE06-D3(BJ)": 2.31, "spread": "0.24 eV (11%)"}, "top_eV": {"r²SCAN+rVV10": 1.1, "rev-vdW-DF2": 1.14, "optB88-vdW": 0.72, "HSE06-D3(BJ)": 1.24, "spread": "0.52 eV (47%)"}, "reaction_energy_with_the_by_product_in_the_gas_eV": {"r²SCAN+rVV10": 1.03, "rev-vdW-DF2": 1.21, "optB88-vdW": 1.06, "HSE06-D3(BJ)": 1.0, "spread": "0.21 eV (20%)"}, "vibrations": "calculated and estimated", "notes_on_the_results": {"doubts": ["A constrained structure stands in for its transition state, so its rate is rough."]}}, "notes_on_the_results": {"doubts": ["In r²SCAN+rVV10 both the bound molecule and the face have gained spin, so an electron has probably moved between them, and the binding includes that."]}}, "SiO₂": {"whole_molecule": {"held_by": "no bond or hydrogen bond, going by distances", "shortest_distances_Å": {"its Mo to the face's H": 2.83}, "bader_charge_of_the_bound_molecule_e": 0.12, "binding_energy_eV": {"r²SCAN+rVV10": -1.25, "rev-vdW-DF2": -1.07, "optB88-vdW": -1.46, "HSE06-D3(BJ)": -1.32, "ωB97M-V": -1.36, "spread": "0.39 eV (31%)"}, "vibrations": "calculated", "desorption": {"log10_rate_constant_per_second": {"r²SCAN+rVV10": [5.3, 7.8, 9.5], "rev-vdW-DF2": [7.4, 9.5, 10.9], "optB88-vdW": [2.8, 5.8, 7.8], "HSE06-D3(BJ)": [4.4, 7.1, 8.9], "ωB97M-V": [4.0, 6.8, 8.6], "spread": [4.6, 3.7, 3.1]}}}, "fastest_reaction_by_r²SCAN+rVV10_at_250_C": {"equation": "O–H* + Mo(PhEt)₂ → O–Mo(PhEt)(PhEt·H)*", "doubts": ["Its top is the highest structure on the lowest way through all that DFT's search calculated, and may be no true saddle.", "Some of these results are doubtful; see the notes after them."], "sort": "addition of the face's O–H to its PhEt ligand and its Mo", "lengths_at_its_top_Å": {"O–H, parting": 2.18, "H–C, forming": 1.13, "Mo–O, forming": 3.33}, "bader_charge_of_the_gas's_atoms_at_its_end_e": 0.81, "barrier_eV": {"r²SCAN+rVV10": 1.15, "rev-vdW-DF2": 1.02, "optB88-vdW": 0.96, "HSE06-D3(BJ)": 1.23, "spread": "0.27 eV (23%)"}, "top_eV": {"r²SCAN+rVV10": -0.1, "rev-vdW-DF2": -0.05, "optB88-vdW": -0.5, "HSE06-D3(BJ)": -0.09, "spread": "0.45 eV (450%)"}, "reaction_energy_eV": {"r²SCAN+rVV10": -1.13, "rev-vdW-DF2": -1.01, "optB88-vdW": -1.49, "HSE06-D3(BJ)": -1.05, "spread": "0.48 eV (42%)"}, "vibrations": "calculated", "notes_on_the_results": {"doubts": ["An approximate top stands in for its transition state, so its rate is rough. By r²SCAN+rVV10 at 250 °C its product mostly falls back, so its rate rests on the assumed further step, and would be higher if that is quicker.", "Its reaction energy is that of a lower form of the product, to which no way was calculated."]}}, "other_reactions": [{"equation": "Mo(PhEt)₂ → Mo(PhEt)* + PhEt", "doubts": ["Some of these results are doubtful; see the notes after them."], "r²SCAN+rVV10": {"reaction_energy_with_the_by_product_in_the_gas_eV": 1.58}, "notes_on_the_results": {"doubts": ["Its top is a constrained structure, and no saddle."]}}]}}, "comparison": {"about": "These are calculated steps on ideal slabs, and no forecast of whether or where a film grows, even where the methods agree. A rule that we built on such steps called 22 of 50 published cases of selective deposition rightly (44%), where always saying “no selectivity” gets 25. What follows comes from the same states as the rates above. The precursor's uptake is how often an empty site gains it for at least a second. Where the bound molecule stays that long, every collision is assumed to count, less any that a calculated saddle before that state turns back. Otherwise it's the collisions times the chance of its likeliest reaction that leaves its central atom there. It has a range where a product can fall back or carry that atom off, or where the whole molecule, if it ignored its neighbours, would fill most sites but leaves within a second, as the further step that uses that state up takes a second or no time. Where r²SCAN+rVV10 has a by-product leave within that second, its calculated exit is the further step, and gives no range.", "log10_of_the_precursor's_uptake_on_Cl-terminated Si_over_that_on_SiO₂": {"r²SCAN+rVV10": ["-16.4 to -14.9", "-13.5 to -9.7", "-11.5 to -6.1"], "rev-vdW-DF2": ["-16.2 to -13.9", "-13.4 to -8.9", "-11.5 to -5.4"], "optB88-vdW": ["-17.7 to 3.2", "-13.7 to -9.4", "-11.7 to -5.9"], "HSE06-D3(BJ)": ["-18.0 to -15.6", "-14.8 to -10.3", "-12.6 to -6.6"], "spread": [18.8, 1.4, 1.2]}, "at_250_C": "By r²SCAN+rVV10, on Cl-terminated Si the precursor is taken up by reacting (Mo(PhEt)₂ → Mo(PhEt)* + PhEt), at under 10^-10 s⁻¹. On Cl-terminated Si the top is no saddle, so the rate is rough. On Cl-terminated Si that reaction may have an easier way than the one that is given, so the rate may be too low. On SiO₂ the precursor is taken up by reacting (O–H* + Mo(PhEt)₂ → O–Mo(PhEt)(PhEt·H)*), at very roughly 10^-6 s⁻¹, or at very roughly 10^-2 s⁻¹ if that product, which can fall back, is used up at once. On SiO₂ the top is approximate, so the rate is rough. On SiO₂ that reaction may have an easier way than the one that is given, so the rate may be too low. Its calculated uptake is at least tenfold faster on SiO₂ by all 4 methods."}, "run_times": {"about": "Measured hours of all the calculations that this pair draws on, most of which other records share. A card is a GPU.", "programs": ["dft", "dft", "PET-MAD-S 1.6.0", "dft-python", "simple-dftd3 1.7"], "r²SCAN+rVV10": {"core_hours": 1016.08, "card_hours": 1.13}, "rev-vdW-DF2": {"core_hours": 23.99}, "optB88-vdW": {"core_hours": 24.72}, "HSE06-D3(BJ)": {"core_hours": 78.24, "card_hours": 0.09}, "ωB97M-V": {"core_hours": 278.64, "card_hours": 0.13}, "searches, and other runs": {"core_hours": 259.44, "card_hours": 0.25}}}